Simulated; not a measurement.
{"formula": "K4Ce3InSe8", "space_group": "R-3m", "property": "magnetic ground state among collinear orders", "method": {"name": "r²SCAN+rVV10", "program": "dft", "known_error": "On compounds of Ce, Yb and the actinides in our tests, it told rightly whether a magnet has a net moment or is an antiferromagnet in 29 of 41, and gave moments to 30 of 43 that have no magnetic order. Its competing phases and elements may have used any of our builds. Put on one zero, their energies agreed within 0.13 meV per atom in nine of ten, but about one magnetic run in fifty ended in another state."}, "notes": ["The moments are spins alone, and a site's is that within a sphere whose radius is about 0.4 of its atom's shortest bond.", "The polarisation is averaged over about 0.1 eV.", "r²SCAN leaves the 4f electron of trivalent Ce at the Fermi level, which can make an insulator a metal. A partly filled 4f shell has several states in r²SCAN, and a calculation can end in one that is up to 0.1 eV per atom above the lowest.", "r²SCAN+rVV10 can give a metal moments that are too large, or that the real one lacks, and can choose the wrong order.", "The moment on Ce is the spin alone, without the orbital moment, which opposes the spin and is usually larger."], "caution": "Some of these results are doubtful; see the notes after them.", "structure": {"cell": {"a": 8.58, "c": 22.7}, "sites": [["K", "3a", 0, 0, 0], ["K", "9e", 0.5, 0, 0], ["Ce", "9d", 0.5, 0, 0.5], ["In", "3b", 0, 0, 0.5], ["Se", "6c", 0, 0, 0.2384], ["Se", "18h", 0.1726, 0.8274, 0.0967]], "relaxed_in": "r²SCAN+rVV10", "starting_structure": "a calculated one from the Alexandria database"}, "values": {"magnetic_order": "ferromagnetic", "kind_of_order_is_decided_in_this_method": false, "net_moment_μB_per_formula_unit": 2.88, "magnetisation_T": 0.069, "site_moments_μB": {"Ce": 0.97}, "spin_polarisation_at_fermi_level_percent": 85, "list_of_orders": [{"order": "parallel spins", "energy_meV_per_magnetic_atom": 0}, {"order": "spins opposed in none of the Ce–Ce pairs at 4.29 Å and all at 7.96 Å", "energy_meV_per_magnetic_atom": 0.0}, {"order": "spins opposed in 2/3 of the Ce–Ce pairs at 4.29 Å and 1/3 at 7.96 Å", "energy_meV_per_magnetic_atom": 0.1}, {"order": "spins opposed in 2/3 of the Ce–Ce pairs at 4.29 Å and 2/3 at 7.96 Å", "energy_meV_per_magnetic_atom": 0.2}]}, "ground_state": {"method": "r²SCAN+rVV10", "program": "dft", "energy_above_hull_meV_per_atom": 44}, "notes_on_the_results": {"notes": ["By their coarse meshes of k-points, the list's energies can be several meV off.", "The magnetic order is undecided, since the lowest states are too close to rank with confidence. One of them has opposed spins and no net moment, and the values are for another.", "This is the lowest state found from five collinear starts. The list's distances and energies, per Ce, are from rougher runs with fewer k-points, on the structure relaxed from parallel spins. With the full k-points, and relaxed only where that promised a gain, the best other state lies within 0.1 meV per Ce of it. The list leaves out the state without moments, which lies at +528."]}}